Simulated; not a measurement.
{"formula": "ScNbP", "space_group": "Pnma", "property": "Bader charges", "method": {"name": "r²SCAN, with Bader's analysis of the density", "program": "our DFT code", "known_error": "In our tests on over 100 crystals, our DFT code's and VASP's mean charges of an element differed by 0.01 e in the median, and by about 0.3 e at most, in perchlorates, where our DFT code's match a calculation with all the electrons."}, "notes": ["A Bader charge is not an oxidation state: in a salt it's usually smaller, and in an alloy it also counts how the atoms share the space.", "Our own script averages the atoms' charges, and gives any maximum of the density on a bond between two like atoms of a non-metal or metalloid to those atoms.", "Electrons between the atoms, as in an electride, count as an atom's unless the density has a maximum there."], "structure": {"cell": {"a": 6.919, "b": 3.58, "c": 8.282}, "sites": [["Sc", "4c", 0.0391, 0.25, 0.1642], ["Nb", "4c", 0.1331, 0.25, 0.5565], ["P", "4c", 0.258, 0.25, 0.8575]], "relaxed_in": "r²SCAN", "starting_structure": "a calculated one from the Open Quantum Materials Database"}, "values": {"mean_charges_e": {"Sc": 1.47, "Nb": 0.35, "P": -1.82}, "mean_basin_volumes_Å3": {"Sc": 11.2, "Nb": 18.1, "P": 21.9}}, "ground_state": {"method": "r²SCAN", "program": "our DFT code", "energy_above_hull_meV_per_atom": 0, "magnetic_order": "none"}, "run_times": {"this_property": ["Our DFT code, r²SCAN single point with Bader charges (12 atoms, 420 k-points): 38 s on 4 vCPUs (AMD EPYC)."]}}